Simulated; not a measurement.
{"property": "adsorption energy", "adsorbate": "BrF3", "adsorbate_name": "bromine trifluoride", "adsorbate_formula": "BrF3", "surface": "bare Cu(111)", "series": ["Adsorption of fluorinating gases on bare Cu(111), changing the gas", "Adsorption of the compounds MF3 on bare Cu(111), changing the central atom M", "Adsorption of BrF3 on the metals, nitrides and oxides that meet in selective deposition, changing the surface"], "definition": "The energy of the slab with one adsorbate, less those of the relaxed clean slab and the free adsorbate, so that a negative one means binding. It has no zero-point, thermal or spin–orbit term.", "method": "Plane-wave PAW DFT, with a dipole correction and Gaussian smearing of 0.2 eV, extrapolated to none. r²SCAN+rVV10 relaxed the slabs at a cutoff of 570 eV with a shifted 2×2 mesh, and their energies are single points with a shifted 4×4 mesh. rev-vdW-DF2 and vdW-DF2 each relaxed the lowest structure and its references again, with no search of its own (so a looser form may be lower in it) and with the slab scaled to its own lattice, at 510 eV (570 for vdW-DF2). The free adsorbate is in a box, at Γ with 0.01 eV of smearing. The DFT code's cutoffs are the middle of a smooth edge, and its single points have its search for lower electronic states. The slab's runs have no spin.", "slab": "The slab was cut from the bulk crystal, with 4 atomic layers. The lowest 2 are held at the bulk's places. Its cell has 64 Cu, and one adsorbate on one side, which is 1.14 per nm².", "search": "The learned potential PET-MAD with D3 and another learned potential proposed poses from 208 starts and 48 further moves. DFT took a few steps in 6 trials, and went on to relax 3. The search was for the whole molecule, and didn't look for its reactions, whose products may lie much lower. Starts were put in contact, so a barrier may lie between the gas and a structure here.", "known_errors": "Against 21 measured energies of atoms, CH₃, CO and NO on late transition metals, most at a higher coverage than ours, r²SCAN+rVV10 failed our check. It missed them by 0.55 eV on average (23% of their mean), always binding too strongly, and changes between like cases by 0.14 eV (38%). The other methods' errors in the energies were 20% in rev-vdW-DF2, 8% in vdW-DF2 and 8% in RPBE. For CO and NO alone r²SCAN+rVV10's error was 51%, and it put CO on another site on 4 of 5 metals where it is measured on top. None of those adsorbates had Br or F. Against the RPA on its own structures, on Cu, Ru, Mo and TiN, r²SCAN+rVV10 bound molecules more strongly by 0.42 eV on average (44%, in 38 cases), and atoms and radicals by 0.45 eV (12%, in 17). rev-vdW-DF2 did so by 21% and 13%. In 70 random cases, two searches that were at least as thorough as this one differed by over 0.05 eV in five (by up to 1.2 eV, or about 50%), and in a sixth only one of them found a minimum with the molecule whole. So a lower structure is missed in a few per cent or more. In 25 cases, 1.3 to 2 times the area moved the energy by 0.02 eV on average (1%), and 0.19 at most. On ten metallic faces two more held layers moved CO's and O's energies by 0.06 eV on average (2%), and by 0.13 at most.", "outcome": "No start stayed whole when DFT relaxed it, even one that began with no bond to the surface, so there is no value for the whole adsorbate. The rest is for the lowest product of those starts or of the same at other sites, which needn't be the lowest that there is.", "energy_of_that_product_eV": {"r²SCAN+rVV10": -8.33, "rev-vdW-DF2": -7.04, "vdW-DF2": -7.11}, "in_r²SCAN+rVV10": {"geometry": {"about": "A bond here is a distance within 0.4 Å of the sum of two covalent radii, or 0.3 Å with H.", "binding": "It is split into Br (bonded to the surface's Cu) and 3 × F (bonded to the surface's Cu). Within the adsorbate 3 Br–F bonds opened.", "bonds_to_the_surface": {"adsorbate Br (which had bonds to 3 F) to surface Cu": {"ang": [2.46, 2.5, 2.5], "bond_index_ICOBI": [0.19, 0.17, 0.17]}, "adsorbate F (which had bonds to 1 Br) to surface Cu": {"ang": [1.99, 2.01, 2.02, 2.02, 2.03, 2.05, 2.08, 2.1, 2.16], "bond_index_ICOBI": [0.13, 0.13, 0.12, 0.12, 0.12, 0.12, 0.11, 0.1, 0.09]}}, "height_of_its_lowest_F_over_the_outermost_Cu_ang": 1.42, "largest_move_in_the_slab_but_for_H_ang": {"Cu": 0.1}}, "rVV10's_term_within_the_whole_eV": -0.39, "bader_charges_e": {"net_on_the_adsorbate's_atoms": -2.53, "at_its_closest_bonds_before_and_after": {"adsorbate Br (which had bonds to 3 F)": [1.56, -0.41], "adsorbate F (which had bonds to 1 Br)": [-0.55, -0.7], "surface Cu": [-0.03, 0.12]}}, "dipole_of_the_free_adsorbate_debye": 1.29, "work_function_clean_and_covered_eV": [4.93, 5.49], "d_band_centre_of_the_clean_site_from_the_fermi_level_eV": {"Cu": -2.6}, "structure": {"about": "In Å, from the slab's nearest atom, with z along the outward normal.", "cell_ang": [[10.07, 0.0, 0.0], [-5.035, 8.721, 0.0], [0.0, 0.0, 27.0]], "adsorbate": ["Br -0.14 2.84 2.00", "F -3.97 -0.80 1.40", "F -3.83 3.59 1.41", "F -1.13 -0.83 1.41"], "nearest_atoms_of_the_slab": ["Cu 0.00 0.00 0.00", "Cu -1.32 -2.25 0.00", "Cu -5.18 0.02 0.01", "Cu -3.86 -2.25 0.00", "Cu -3.87 2.15 -0.02", "Cu -2.57 4.40 0.01", "Cu -5.15 4.35 0.00", "Cu -2.58 0.03 0.06", "Cu -1.33 2.17 -0.04", "Cu -0.07 4.36 0.02", "Cu 1.22 2.17 0.01", "Cu 1.22 -2.18 -0.09", "Cu -6.39 -2.18 -0.07", "Cu -6.39 2.16 -0.07", "Cu 2.45 4.34 -0.05", "Cu -0.08 -1.46 -2.06", "Cu -5.09 -1.46 -2.05", "Cu -3.83 0.71 -2.00", "Cu -2.58 2.89 -2.03", "Cu -3.85 5.06 -2.05", "Cu -1.34 0.71 -2.01", "Cu -5.10 2.89 -2.06", "Cu -2.59 -1.46 -2.03"]}}, "as_the_other_functionals_relaxed_it": {"rev-vdW-DF2": {"lattice_longer_by_percent": 1.3, "bond_from_its_Br_to_Cu_ang": 2.48}, "vdW-DF2": {"lattice_longer_by_percent": 5.4, "bond_from_its_Br_to_Cu_ang": 2.58}}, "orbital_levels_from_the_vacuum_eV": {"about": "An empty level within 1.2 eV of the vacuum is left out.", "r²SCAN+rVV10": {"free_adsorbate": {"highest_filled": -8.16, "lowest_empty": -5.08}}}, "runs_below": "They are those on the slab with its adsorbate, and any that ran out of memory. The references' had like inputs, and are left out with their warnings. The first steps were stopped after six on purpose, which the DFT code can call a failure.", "run_times": ["relaxations with a learned potential, and not DFT (68 atoms): 21 s on one shared H100.", "search for poses with the learned potential PET-MAD-S 1.6.0 and D3 (68 atoms): 947 s on 16 vCPUs (AMD EPYC).", "r²SCAN+rVV10 first steps from several poses in the DFT code, 2 runs (68 atoms): 255 to 443 s each on 8 vCPUs (AMD EPYC).", "r²SCAN+rVV10 relaxation, 2 runs (68 atoms): 278 to 1,898 s each on 8 vCPUs (AMD EPYC, Intel Xeon).", "r²SCAN+rVV10 single point, 2 runs (68 atoms): 241 to 543 s each on 16 vCPUs (AMD EPYC).", "rev-vdW-DF2 relaxation (68 atoms): 63 s on 8 vCPUs (AMD EPYC).", "rev-vdW-DF2 single point (68 atoms): 53 s on 16 vCPUs (AMD EPYC).", "vdW-DF2 relaxation (68 atoms): 236 s on 8 vCPUs (Intel Xeon).", "vdW-DF2 single point (68 atoms): 78 s on 16 vCPUs (AMD EPYC)."]}